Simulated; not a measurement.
{"formula": "CdTe", "space_group": "P6_3mc", "property": "point defect", "of": {"defect": "Te on Cd's site"}, "method": {"name": "HSE06 supercell at one k-point, with the atoms held where r²SCAN+rVV10 left them after a search in PBEsol, and corrected for its size", "program": "VASP 6.6.1, with our DFT code for the band gap and the permittivities, and pydefect 0.10.1 for the correction", "known_error": "This sort of defect wasn't checked systematically, but donors' levels deeper than 0.1 eV were 0.3 eV from measured ones on average, and anion vacancies' 0.5 eV."}, "notes": ["Charges from +4 to −2 were calculated, in a supercell of 48 atoms whose images lie 11.9 Å apart. There, at one mean-value k-point, away from Γ, VASP relaxed 28 defect structures with PBEsol, and then, with r²SCAN+rVV10, the best at each charge that the defect held. A relaxation stops, often at its first step in the second functional, once it is predicted to gain under 4 meV more in the first or 8 meV in the second, and that gain is counted. One that runs out of steps may have up to 50 meV left. The size correction (after Kumagai and Oba) uses a static permittivity of 10.0 to 10.4 by axis.", "The remaining notes are on the crystal's structure and ground state.", "The gap in r²SCAN+rVV10 is typically 20 to 30% too narrow, by our tests.", "With spin–orbit coupling a gap in r²SCAN+rVV10 is usually too narrow, so it needn't be nearer the real one than the gap without."], "caution": "Some of these results are doubtful; see the notes after them.", "values": {"host_band_gap_eV": 1.61, "stable_charges": [2, 1, 0, -2], "further_charges_may_be_stable": true, "transition_levels": [{"charges": "+2/+1", "above_valence_band_eV": 0.16, "below_conduction_band_eV": 1.45}, {"charges": "+1/0", "above_valence_band_eV": 0.41, "below_conduction_band_eV": 1.2}, {"charges": "0/-2", "above_valence_band_eV": 1.5, "below_conduction_band_eV": 0.11}]}, "structure": {"cell": {"a": 4.605, "c": 7.55}, "sites": [["Cd", "2b", "1/3", "2/3", 0], ["Te", "2b", "1/3", "2/3", 0.3742]], "relaxed_in": "r²SCAN+rVV10", "starting_structure": "a calculated one from the Materials Project"}, "ground_state": {"method": "r²SCAN+rVV10", "program": "our DFT code", "energy_above_hull_meV_per_atom": 0, "magnetic_order": "none"}, "notes_on_the_results": {"notes": ["VASP then ran HSE06 on five of the defect's structures and on the perfect cell, with the atoms held. Those are the states that were stable in r²SCAN or might become so, and the hybrid hasn't tested any other charge. The valence-band top is the perfect cell's highest level, moved by r²SCAN's step from its k-point to the true top, and the gap of 1.6 eV is HSE06's by our DFT code. These values leave out spin–orbit coupling, which narrows the ground state's gap by 0.26 eV.", "As the Fermi level rises through the gap, the defect's charge goes from +2 to +1, then 0, then −2. (+2/+1) lies 0.16 eV above the valence-band top and 1.45 eV below the conduction-band bottom. (+1/0) lies 0.41 eV above the valence-band top and 1.20 eV below the conduction-band bottom. (0/−2) lies 1.50 eV above the valence-band top and 0.11 eV below the conduction-band bottom. It takes more than one electron at once, but there the charge −1 lies 0.03 eV higher, so near that a negative U isn't shown.", "Counting from the valence-band top, the study from r²SCAN+rVV10's energies, in the same gap, has (+2/+1) at 0.10 eV; (+1/0) at 0.41 eV; (0/−1) at 1.37 eV; (−1/−2) at 1.40 eV.", "At a charge of +2, it has 4 Te at 2.94 to 2.99 Å, where Cd had 4 Te at 2.82 Å. At a charge of +1, with one unpaired electron and 85% of the atoms' spin on two Te, it has 4 Te at 2.93 to 3.37 Å, where Cd had 4 Te at 2.82 Å, and lies 0.6 Å off the site. At a charge of 0, it has 3 Te at 2.93 Å, where Cd had 4 Te at 2.82 Å (of which 1 Te is now 3.71 Å away), and lies 1.0 Å off the site. At a charge of −2, it has 2 Te at 2.95 to 3.05 Å and 3 Cd at 2.99 to 3.58 Å, where Cd had 4 Te at 2.82 Å (of which 2 Te are now 3.75 to 3.78 Å away), and lies 1.7 Å off the site, and one Te atom has moved 1.2 Å away from the defect's site.", "That near the valence-band top, and at so high a charge, (+2/+1) may not lie in the gap at all, given the error of the correction for the cell's size. That near the conduction-band bottom, and at so high a charge, (0/−2) may not lie in the gap at all, given the error of the correction for the cell's size.", "Places off the site weren't searched at a charge of +4, and so small an ion may lie lower at one. Only the nearest neighbours are listed, so longer bonds may be left out.", "Another form of this crystal is 3 meV per atom lower, so this one may be unstable to a distortion that this supercell can't hold."]}, "run_times": {"this_property": ["Our DFT code, r²SCAN single point, 2 runs (4 atoms): 6 s (75 k-points) and 7 s (320 k-points) on 4 vCPUs (AMD EPYC).", "Our DFT code, r²SCAN single point with band energies, 3 runs (4 atoms): from 6 s (75 k-points, bands at 3 k-points) to 10 s (75 k-points, bands at 60 k-points) on 4 vCPUs, summing to 22 s.", "Our DFT code, HSE06 single point (4 atoms, 144 k-points): 20 s on 16 vCPUs (AMD EPYC).", "Our DFT code, r²SCAN DFPT Γ-point phonons, permittivity and Born charges with their ground state (4 atoms, 196 k-points, 600-point k-mesh for the density and further k-points of its own for the field's response): 91 s on 4 vCPUs (AMD EPYC).", "pydefect, finite-size charge corrections, 29 runs: 2 to 3 s each on 4 vCPUs, summing to 65 s.", "Its runs, timed or not, include those on the perfect crystal, and the semilocal search for the defect's structures."]}}